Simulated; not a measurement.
{"formula": "TlBiCl4", "space_group": "C2/c", "property": "spin–orbit splittings at the band edges", "method": {"name": "r²SCAN with spin–orbit coupling", "program": "dft", "known_error": "In our tests on 11 semiconductors with no atom heavier than tellurium, r²SCAN's split-off energies were typically 5% under the measured ones (in Carrier and Wei, arXiv:cond-mat/0403409), while its gaps are usually too narrow, and its spin splittings have had only one test against measurement (Sakano et al., arXiv:1205.3005)."}, "notes": ["The bands, and so the gap, were made self-consistent with spin–orbit coupling, with no atom moved.", "The crystal has an inversion, which with time reversal keeps every level twofold, so no band's spins are split.", "Coordinates of k are in the reciprocal axes of the conventional cell.", "The remaining notes are on the crystal's structure and ground state.", "Without spin–orbit coupling, the gap in r²SCAN+rVV10 of a compound of Pb, Bi or Po can be far wider than the real one, as it is in PbTe and Bi₂Te₃.", "With spin–orbit coupling a gap in r²SCAN+rVV10 is usually too narrow, so it needn't be nearer the real one than the gap without."], "caution": "The crystal's structure or ground state is in some doubt; see the notes after the results.", "values": {"r²SCAN_gap_without_the_coupling_eV": 3.54, "r²SCAN_gap_with_the_coupling_eV": 2.74, "valence_top_at": "Γ", "conduction_bottom_at": "near k = (0.13, 1, 0.07)", "valence_spin_splitting_meV": 0, "valence_spin_splitting_coefficient_α_eV_Å": 0, "conduction_spin_splitting_meV": 0, "conduction_spin_splitting_coefficient_α_eV_Å": 0}, "structure": {"cell": {"a": 7.14, "b": 18.545, "c": 6.088, "beta": 104.69}, "sites": [["Tl", "4e", 0, 0.1849, 0.25], ["Bi", "4e", 0, 0.4268, 0.25], ["Cl", "8f", 0.2249, 0.451, 0.6758], ["Cl", "8f", 0.2413, 0.3276, 0.1872]], "relaxed_in": "r²SCAN+rVV10", "starting_structure": "a calculated one from the Open Quantum Materials Database"}, "ground_state": {"method": "r²SCAN+rVV10", "program": "dft", "energy_above_hull_meV_per_atom": 64, "magnetic_order": "none"}, "notes_on_the_results": {"notes": ["Without the coupling, neither edge is a threefold level that lies clear of the other bands, so no split-off energy is given.", "The remaining notes are on the crystal's structure and ground state.", "The crystal's relaxation moved far from the starting structure."]}, "run_times": {"this_property": ["r²SCAN single point, 2 runs (12 atoms): 13 s (32 k-points) and 25 s (108 k-points) on 4 vCPUs (Intel Xeon).", "r²SCAN single point with band energies (12 atoms, 32 k-points, bands at 81 k-points): 16 s on 16 vCPUs (Intel Xeon).", "r²SCAN single point with band energies (12 atoms, 32 k-points, bands at 30 k-points): 21 s on 4 vCPUs (Intel Xeon).", "r²SCAN+SOC single point with band energies (12 atoms, 32 k-points, with a search for the band edges over many further k-points): 31 s on 16 vCPUs (Intel Xeon).", "Together these used 16 vCPU-minutes."]}}